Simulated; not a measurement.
{"formula": "NaGdS2", "space_group": "R-3m", "property": "relaxed structure and formation energy", "method": {"name": "r²SCAN", "program": "dft", "known_error": "On compounds other than oxides and halides in our tests, it missed measured formation enthalpies by 0.06 eV per atom and volumes by 1.6% on average. Its competing phases and elements may have used any of our builds. Put on one zero, their energies agreed within 0.13 meV per atom in nine of ten, but about one magnetic run in fifty ended in another state."}, "notes": ["A learned potential took the relaxation's first steps, and DFT finished it. No distortion of lower symmetry was looked for, except any that an order of spins or orbitals brings, so the crystal may be unstable against one.", "The hull is built from a list of measured and predicted phases of these elements, in the same method. Most of those were relaxed by a learned potential and then loosely by DFT, which in a few left the potential's cell as it was.", "Its gap is called direct or indirect in the zone of the magnetic cell, which is twice as large as the crystal's primitive cell and folds its bands.", "The gap in r²SCAN is typically 20 to 30% too narrow, by our tests.", "r²SCAN can choose the wrong magnetic order, or give one to a crystal that really has none."], "structure": {"cell": {"a": 4.023, "c": 19.85}, "sites": [["Na", "3a", 0, 0, 0], ["Gd", "3b", 0, 0, 0.5], ["S", "6c", 0, 0, 0.2434]], "relaxed_in": "r²SCAN", "before_relaxation": {"source": "a measured one from the Crystallography Open Database", "space_group": "R-3m", "cell": {"a": 4.013, "c": 19.919}, "sites": [["Na", "3a", 0, 0, 0], ["Gd", "3b", 0, 0, 0.5], ["S", "6c", 0, 0, 0.2447]]}}, "values": {"formation_energy_eV_per_atom": -2.099, "energy_above_hull_meV_per_atom": 0, "cohesive_energy_eV_per_atom": 4.85, "band_gap_eV": 2.69, "gap_is_direct": true, "least_direct_gap_eV": 2.69, "density_g_per_cm3": 4.38, "volume_Å3_per_atom": 23.18, "magnetic_order": "antiferromagnetic", "kind_of_order_is_decided_in_this_method": true, "net_moment_μB_per_formula_unit": 0.0, "dimensions_of_bonding": 3, "is_polar": false, "nearest_neighbours_Å": {"Gd–S": 2.78, "Na–S": 2.93}, "neighbours": {"Na": "6 S at 2.93 Å [NaS₆ octahedron, angles 87 to 93°]", "Gd": "6 S at 2.78 Å [GdS₆ octahedron]", "S": "3 Gd at 2.78 Å and 3 Na at 2.93 Å"}, "lowest_mixture_of_other_formulas": [{"formula": "NaGd5S8", "space_group": "I-4", "share_of_atoms": 0.7, "formation_energy_eV_per_atom": -2.262, "structure_is_by_analogy": true}, {"formula": "Na2S", "space_group": "Fm-3m", "share_of_atoms": 0.3, "formation_energy_eV_per_atom": -1.274, "structure_is_from": "the Materials Project"}], "energy_above_that_mixture_meV_per_atom": -134}, "measured": ["Measured at 293 K: a = 4.013 Å and c = 19.919 Å (Delacotte et al., Chemistry of Materials, 2022; COD 4004089). The relaxed volume is 0.1% larger. In the measured cell, the relaxed fractional coordinates put every atom within 0.03 Å of its measured place.", "The measured optical gap is 3.76 eV, at room temperature, from photoluminescence excitation spectra, on an Eu-doped single crystal, taken here to be of the form with space group R-3m (Jarý et al., Materials, 2015).", "Measurements find no magnetic order, down to 60 mK, by ac susceptibility, on a single crystal (with signs of short-range order below 180 mK; Grumbach et al., arXiv:2512.10714, 2025).", "The measured Weiss temperature is −1.9 K, from the magnetic susceptibility, on a powder (Grumbach et al., arXiv:2512.10714, 2025).", "Measured on NaGdS2 (R-3m): band gap 3.76 eV (doped, band edge in photoluminescence excitation).", "Measured: saturation moment per atom 1.8 μB (powder, 0.5 K, SQUID magnetometry).", "Measured: volume 23.27 Å³/atom (diffraction).", "Measured: volume 23.11 Å³/atom (304 K, diffraction)."], "notes_on_the_results": {"notes": ["Through its 6 S, Na shares edges with 6 Na and 6 Gd, and corners with 6 Gd. Through its 6 S, Gd shares edges with 6 Na and 6 Gd, and corners with 6 Na.", "The formation energy is relative to bcc Na, ferromagnetic hcp Gd and orthorhombic S₈.", "Learned potentials relaxed some other structures of this formula and put them higher, and DFT didn't calculate them, so one may still be lower. The nearest are in space groups I4_1/amd and P6_3/mmc, and are estimated to lie about 20 and 25 meV per atom higher.", "The relaxed crystal is itself among the listed phases, one from the Materials Project, and the Materials Project or the COD lists a sample in its space group."]}, "run_times": {"relaxation_and_ground_state": ["r²SCAN single point, 9 runs (spin-polarised): from 3 s (4 atoms, 108 k-points, light settings) to 11 s (16 atoms, 32 k-points, light settings) on 4 vCPUs, summing to 51 s.", "r²SCAN single point (8 atoms, 250 k-points, spin-polarised): 8 s on 16 vCPUs (AMD EPYC).", "r²SCAN relaxation (4 atoms, 108 k-points, spin-polarised, 5 steps): 10 s on 4 vCPUs (AMD EPYC).", "r²SCAN single point with band energies, 2 runs (8 atoms, 250 k-points, spin-polarised): 9 s (bands at 10 k-points) and 13 s (bands at 114 k-points) on 16 vCPUs (AMD EPYC).", "Together these used 12 vCPU-minutes."]}}